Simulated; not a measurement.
{"formula": "GaAlSe3", "space_group": "Cmc2_1", "property": "second-order optical susceptibility", "method": {"name": "r²SCAN perturbation theory to third order, for the electrons at low frequency with the ions held, on the structure from r²SCAN+rVV10", "program": "The DFT code, with our own scripts for the figures over directions", "known_error": "In our tests on 17 crystals with gaps over 1.5 eV in r²SCAN, a main entry was typically 15% from the one measured with infrared light and at worst 3 times it, in NaNO₂, and small entries were far rougher."}, "notes": ["The response has local fields but no excitons, and keeps r²SCAN's own gap, which is about 2.3 eV on its k-mesh, though a mesh can miss the band edges.", "d is half of χ⁽²⁾, in Voigt's notation with x, y and z along a, b and c. Symmetry, and Kleinman's at low frequency, gives the entries that aren't listed, and all change sign in the inverted crystal.", "A powder's d is Kurtz and Perry's root mean square over orientations, which ignores phase matching. The largest d is a size, without its sign.", "The remaining notes are on the crystal's structure and ground state.", "The gap in r²SCAN+rVV10 is typically 20 to 30% too narrow, by our tests."], "structure": {"cell": {"a": 3.782, "b": 19.548, "c": 6.189}, "sites": [["Ga", "4a", 0, 0.1206, 0], ["Al", "4a", 0, 0.3308, 0.0625], ["Se", "4a", 0, 0.1083, 0.3783], ["Se", "4a", 0, 0.2276, 0.7962], ["Se", "4a", 0, 0.4335, 0.3305]], "relaxed_in": "r²SCAN+rVV10", "starting_structure": "a calculated one from the Alexandria database"}, "values": {"powder_d_pm_per_V": 5.35, "largest_d_with_pump_and_harmonic_polarised_alike_pm_per_V": 11.9, "light_polarised_for_that_d": "along c", "d_pm_per_V": {"d33": 11.9, "d32": -4.82, "d31": -2.56}, "refractive_indices_for_light_polarised": {"along a": 2.672, "along b": 2.347, "along c": 2.785}, "miller_ratio_pm_per_V": 0.027}, "ground_state": {"method": "r²SCAN+rVV10", "program": "dft", "energy_above_hull_meV_per_atom": 15, "magnetic_order": "none"}, "notes_on_the_results": {"notes": ["Miller's ratio is the powder's d over the cube of the mean linear susceptibility. The run bounds its own numerical error at 0.05 pm/V in an entry of d."]}, "run_times": {"this_property": ["r²SCAN DFPT Raman tensors and χ⁽²⁾ with their ground state (10 atoms, 48 k-points, 384-point k-mesh for the density and further k-points of its own for the field's response): 4.3 min on 16 vCPUs (Intel Xeon)."]}}